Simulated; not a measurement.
{"formula": "Sr2La3Co4FeO15", "space_group": "R3m", "property": "electric field gradients and quadrupole couplings", "method": {"name": "r²SCAN+U (U = 2.3 eV on Co and 2.5 eV on Fe)", "program": "dft", "known_error": "In our tests on 74 crystals, none a known magnet or with a U, 83 quadrupole couplings lay typically 10% from the measured ones, but small ones can be far off, and in four salts with nearly degenerate d orbitals Fe's Mössbauer splittings were mostly 1.6 to 3 times too large."}, "notes": ["The gradients are for atoms at rest. Vzz is the tensor's principal value of largest size. A coupling is the size of eQVzz/h, for the isotope's tabulated quadrupole moment Q (Stone, IAEA, INDC(NDS)-0833, 2021). A site's number counts its element's sites in the structure's order.", "The gradients are those of the magnetic state, whose order, uneven filling of the orbitals or slight distortion can give a site a gradient or an asymmetry that the structure's symmetry forbids. Where it makes a site's atoms differ, the largest is given. An NQR line leaves out the hyperfine field of that order, which would split it.", "The remaining notes are on the crystal's structure and ground state.", "r²SCAN+U can choose the wrong magnetic order, or give one to a crystal that really has none."], "caution": "Some of these results are doubtful; see the notes after them.", "values": {"sites": {"Sr1": {"Vzz_1e21_V_per_m2": 2.14, "asymmetry": 0.0, "isotope": "87Sr", "quadrupole_coupling_size_MHz": 15.7, "highest_NQR_line_MHz": 2.62}, "Sr2": {"Vzz_1e21_V_per_m2": 1.07, "asymmetry": 0.0, "isotope": "87Sr", "quadrupole_coupling_size_MHz": 7.9, "highest_NQR_line_MHz": 1.32}, "La1": {"Vzz_1e21_V_per_m2": -1.01, "asymmetry": 0.0, "isotope": "139La", "quadrupole_coupling_size_MHz": 5.01, "highest_NQR_line_MHz": 1.07}, "La2": {"Vzz_1e21_V_per_m2": 0.08, "asymmetry": 0.0, "isotope": "139La", "quadrupole_coupling_size_MHz": 0.396, "highest_NQR_line_MHz": 0.085}, "La3": {"Vzz_1e21_V_per_m2": -0.54, "asymmetry": 0.0, "isotope": "139La", "quadrupole_coupling_size_MHz": 2.67, "highest_NQR_line_MHz": 0.571}, "Co1": {"Vzz_1e21_V_per_m2": 11.9, "asymmetry": 0.0, "Vzz_axis": "along c", "isotope": "59Co", "quadrupole_coupling_size_MHz": 121, "highest_NQR_line_MHz": 25.9}, "Co2": {"Vzz_1e21_V_per_m2": 11.8, "asymmetry": 0.0, "Vzz_axis": "along c", "isotope": "59Co", "quadrupole_coupling_size_MHz": 120, "highest_NQR_line_MHz": 25.7}, "Co3": {"Vzz_1e21_V_per_m2": 11.8, "asymmetry": 0.0, "Vzz_axis": "along c", "isotope": "59Co", "quadrupole_coupling_size_MHz": 120, "highest_NQR_line_MHz": 25.7}, "Co4": {"Vzz_1e21_V_per_m2": 11.6, "asymmetry": 0.0, "Vzz_axis": "along c", "isotope": "59Co", "quadrupole_coupling_size_MHz": 117, "highest_NQR_line_MHz": 25.1}, "Fe": {"Vzz_1e21_V_per_m2": 0.03}, "O1": {"Vzz_1e21_V_per_m2": 11.5, "asymmetry": 0.34, "isotope": "17O", "quadrupole_coupling_size_MHz": 7.12, "highest_NQR_line_MHz": 2.09}, "O2": {"Vzz_1e21_V_per_m2": 12.0, "asymmetry": 0.06, "isotope": "17O", "quadrupole_coupling_size_MHz": 7.44, "highest_NQR_line_MHz": 2.23}, "O3": {"Vzz_1e21_V_per_m2": 12.6, "asymmetry": 0.43, "isotope": "17O", "quadrupole_coupling_size_MHz": 7.8, "highest_NQR_line_MHz": 2.26}, "O4": {"Vzz_1e21_V_per_m2": 11.2, "asymmetry": 0.2, "isotope": "17O", "quadrupole_coupling_size_MHz": 6.95, "highest_NQR_line_MHz": 2.07}, "O5": {"Vzz_1e21_V_per_m2": 11.8, "asymmetry": 0.07, "isotope": "17O", "quadrupole_coupling_size_MHz": 7.28, "highest_NQR_line_MHz": 2.18}}}, "structure": {"cell": {"a": 5.425, "c": 33.255}, "sites": [["Sr", "3a", 0, 0, 0], ["Sr", "3a", 0, 0, 0.1994], ["La", "3a", 0, 0, 0.3988], ["La", "3a", 0, 0, 0.6013], ["La", "3a", 0, 0, 0.7993], ["Co", "3a", 0, 0, 0.0997], ["Co", "3a", 0, 0, 0.2997], ["Co", "3a", 0, 0, 0.4997], ["Co", "3a", 0, 0, 0.6996], ["Fe", "3a", 0, 0, 0.8996], ["O", "9b", 0.1659, 0.8341, 0.5328], ["O", "9b", 0.1639, 0.8361, 0.7343], ["O", "9b", 0.1659, 0.8341, 0.3327], ["O", "9b", 0.1674, 0.8326, 0.933], ["O", "9b", 0.1705, 0.8295, 0.1321]], "relaxed_in": "r²SCAN+U (U = 2.3 eV on Co and 2.5 eV on Fe)", "starting_structure": "a calculated one from the Materials Project"}, "ground_state": {"method": "r²SCAN+U", "program": "dft", "energy_above_hull_meV_per_atom": 22, "magnetic_order": "ferromagnetic"}, "notes_on_the_results": {"notes": ["By Löwdin's projections, Co1's d orbitals hold 7.11 electrons, and dxy + dx²−y² − (dxz + dyz)/2 − dz² is +0.39, with z along the axis of Vzz; Co2's d orbitals hold 7.08 electrons, and dxy + dx²−y² − (dxz + dyz)/2 − dz² is +0.41, with z along the axis of Vzz; Co3's d orbitals hold 7.08 electrons, and dxy + dx²−y² − (dxz + dyz)/2 − dz² is +0.42, with z along the axis of Vzz. These counts move charge from anions to cations, so they compare only between sites with like neighbours, and to about 0.03 electron. A positive imbalance makes Vzz more positive, but uneven p orbitals, which aren't counted, often outweigh it.", "At Sr1, Sr2, La1, La2, La3, Fe, O1, O2, O3, O4 and O5, a coarser mesh of k-points may change the gradient by up to a quarter, or by 0.04 × 10²¹ V/m² where it is small.", "At Fe the asymmetry comes out as 0.00. Only Vzz is given as a value, and it shows only that the gradient is near zero, since in a metal so small a one may be mostly the k-mesh's noise.", "The remaining notes are on the crystal's structure and ground state.", "The Co and Fe ions lie on a symmetry axis and, by a rough count from the net moment, may have their d level partly filled, and no run started from a Jahn–Teller distortion that alternates from ion to ion. So r²SCAN+U could have missed a gap that needs such a distortion, or an order of the orbitals or charges.", "The electrons with a U may settle in several states, and this is the lowest that a search found in this cell.", "The crystal comes out as a metal with its U, which suits insulators: a U favours moments, and an order of charges or orbitals that would open a gap can be missed."]}, "run_times": {"this_property": ["r²SCAN+U single point with electric field gradients, 2 runs (25 atoms, spin-polarised): 79 s (242 k-points) and 80 s (432 k-points) on 16 vCPUs (AMD EPYC).", "r²SCAN+U single point (25 atoms, 392 k-points, spin-polarised): 1.7 min on 16 vCPUs (AMD EPYC).", "Together these used 69 vCPU-minutes."]}}